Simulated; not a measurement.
{"formula": "CsLiPuCl5", "space_group": "C2/c", "property": "magnetic ordering temperature, exchange couplings and magnons", "method": {"name": "r²SCAN+U (U = 1 eV on Pu) fit to collinear orders' energies, with a classical Monte Carlo", "program": "The DFT code and UppASD 6.0.2", "known_error": "Our tests had too few crystals with such spins to give its error."}, "notes": ["These values belong to the calculated collinear order, which may well not be the real one, and another order would have others.", "The couplings are from the energies of collinear orders, with the relaxed crystal held. 14 runs were made, in cells of up to 32 atoms. The k-meshes have 8 to 27 points.", "The Curie–Weiss temperature is much rougher than an ordering temperature, and can have the wrong sign where couplings compete.", "With the same couplings, quantum spins S would have mean-field and Curie–Weiss temperatures (S + 1)/S times as large as these classical ones.", "With a U the couplings and magnons may still be too strong. Classical spins order too low, which can hide that in the temperature.", "The remaining notes are on the crystal's structure and ground state.", "With spin–orbit coupling a gap in r²SCAN+U is usually too narrow, so it needn't be nearer the real one than the gap without.", "r²SCAN+U can choose the wrong magnetic order, or give one to a crystal that really has none."], "caution": "The crystal's structure or ground state is in some doubt; see the notes after the results.", "values": {"curie_temperature_K": null}, "structure": {"cell": {"a": 9.155, "b": 12.411, "c": 10.304, "beta": 112.5}, "sites": [["Cs", "4e", 0, 0.347, 0.25], ["Li", "4e", 0, 0.6935, 0.25], ["Pu", "4a", 0, 0, 0], ["Cl", "4e", 0, 0.075, 0.25], ["Cl", "8f", 0.0973, 0.201, 0.6044], ["Cl", "8f", 0.1981, 0.4245, 0.9159]], "relaxed_in": "r²SCAN+U (U = 1 eV on Pu)", "starting_structure": "a calculated one from the Alexandria database"}, "ground_state": {"method": "r²SCAN+U", "program": "dft", "energy_above_hull_meV_per_atom": 28, "magnetic_order": "ferromagnetic", "kind_of_order_is_decided_in_this_method": false}, "notes_on_the_results": {"notes": ["Because of the f moments of Pu, none of the figures below is given as a value.", "They are fitted to E = −Σ J e·e over pairs of unit vectors, so a positive J favours parallel spins. There are 6 couplings, out to 9.2 Å, which take in those of longer bonds. Of the couplings, 2 are too small to tell from none, and taken as none. The fit misses the energies by 0.01 meV per spin, where those energies span 2.3 meV per spin. The spins are Pu 5.0 μB, by the orders' net moments. Spin–orbit coupling is left out, and the functional describes the f moments of Pu badly, so what follows may be far from the truth.", "The chief couplings in meV, each with the first atom's number of such neighbours: Pu–Pu +1.10 (2 at 5.15 Å), +0.02 (2 at 7.71 Å), +0.01 (4 at 8.24 Å), +0.01 (2 at 8.62 Å).", "All of one atom's couplings add up to: Pu +2.30 meV.", "In the model this order is stable against every small turn, so no spiral, canting or other order lies lower.", "In a classical Monte Carlo (UppASD) it orders at 2.4 K, against 8.9 K in mean field. The Curie–Weiss temperature is +8.9 K for these classical spins.", "Magnons, by UppASD's linear spin-wave theory without anisotropy: their band is 1.8 meV wide, and the stiffness D of ħω = Dq² is 1.5 meV Å², the geometric mean of three principal values that run from 0.53 to 12. That is an exchange stiffness A of 0.01 pJ/m.", "The remaining notes are on the crystal's structure and ground state.", "The ground state's moments on plutonium are the spins alone, without the orbital moments that spin–orbit coupling brings. The real moments on plutonium, and their order, may be quite different, or they may vanish.", "The magnetic order is undecided, since the lowest states are too close to rank with confidence."]}, "run_times": {"this_property": ["r²SCAN+U single point, 13 runs (spin-polarised): from 43 s to 2.4 min (both of those: 32 atoms, 12 k-points) on 16 vCPUs (Intel Xeon), summing to 19 min.", "r²SCAN+U single point (16 atoms, 3×3×3 k-mesh, spin-polarised): 2.3 min on 4 vCPUs (Intel Xeon).", "UppASD, classical Heisenberg Monte Carlo temperature scan with the model's ground state and spin waves (2 spins and 10 couplings per cell, supercells of some thousands of spins): 18 s on 16 vCPUs (AMD EPYC).", "Together these used 5.2 vCPU-hours."]}}